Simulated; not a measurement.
{"formula": "BiSb3S6", "space_group": "P2_1/m", "property": "refractive index and optical absorption", "method": {"name": "r²SCAN+rVV10 by independent particles, moved to HSE06's gap, without excitons, local fields, phonons or spin–orbit coupling", "program": "dft", "known_error": "In our tests on 54 crystals with direct gaps over 1.2 eV, it missed the refractive index measured below the gap by 3% on average, while Abbe numbers were about a quarter too high, and absorption near the edge was often only half the measured."}, "notes": ["Local fields would lower the index and the absorption most for light polarised perpendicular to its chains. If p, d or f levels of Bi and Sb form a band edge, spin–orbit coupling mixes them, which can brighten a weak or forbidden transition, though not one that parity forbids, and can shrink the spread between polarisations.", "The onsets share the error of HSE06's gap. In our tests on 56 compounds of Tl, Pb or Bi, HSE06 without spin–orbit coupling missed the measured gap by 0.5 eV on average, and was usually too wide.", "Coordinates of k are in the reciprocal axes of the conventional cell.", "The remaining notes are on the crystal's structure and ground state.", "Without spin–orbit coupling, a narrow gap in r²SCAN+rVV10 of a compound of Sb, Te, Hg or Tl can be too wide as well as too narrow.", "With spin–orbit coupling a gap in r²SCAN+rVV10 is usually too narrow, so it needn't be nearer the real one than the gap without."], "caution": "Some of these results are doubtful; see the notes after them.", "values": {"refractive_index_at_long_wavelengths": 3.39, "electronic_permittivity": 11.5, "refractive_index_at_589_nm": 4.12, "refractive_index_at_589_nm_by_polarisation": {"at 37° from c": 3.55, "along b": 4.37, "at 48° from a": 4.38}, "birefringence_at_long_wavelengths": 0.418, "birefringence_at_589_nm": 0.828, "abbe_number": null, "onset_of_direct_absorption_at_1_per_μm_eV": 1.77, "onset_above_band_gap_eV": 0.37, "onset_of_direct_absorption_at_10_per_μm_eV": 2.42, "direct_absorption_at_589_nm_per_μm": 3.4, "efficiency_of_an_ideal_solar_cell_0.5_μm_thick_by_direct_absorption_percent": 21.6}, "structure": {"cell": {"a": 11.314, "b": 3.868, "c": 11.591, "beta": 100.21}, "sites": [["Bi", "2e", 0.1803, 0.25, 0.0144], ["Sb", "2e", 0.3419, 0.25, 0.4112], ["Sb", "2e", 0.5783, 0.25, 0.1589], ["Sb", "2e", 0.9665, 0.25, 0.6916], ["S", "2e", 0.1245, 0.25, 0.4525], ["S", "2e", 0.2715, 0.25, 0.7945], ["S", "2e", 0.62, 0.25, 0.4437], ["S", "2e", 0.6159, 0.25, 0.9572], ["S", "2e", 0.7844, 0.25, 0.7751], ["S", "2e", 0.9591, 0.25, 0.1152]], "relaxed_in": "r²SCAN+rVV10", "starting_structure": "a calculated one from the Alexandria database"}, "ground_state": {"method": "r²SCAN+rVV10", "program": "dft", "energy_above_hull_meV_per_atom": 22, "magnetic_order": "none"}, "notes_on_the_results": {"notes": ["Every transition is moved up by 0.43 eV, which makes the least direct gap 1.50 eV, as in HSE06. The band gap in HSE06 is 1.40 eV, and without phonons nothing is absorbed between the two.", "The transition across r²SCAN+rVV10's least direct gap, at a point near k = (0.14, 0, 0.09), is weak: its Kane energy 2|p|²/m is 0.08 eV, as a mean over polarisations. The first transition at that point whose mean Kane energy is 1 eV or more lies 1.11 eV higher.", "Some polarisation reaches 1 per μm at 1.64 eV, and at 1.98 eV all of them do, a spread of 0.33 eV. The first polarisation lies at 45° from a and the last along b, 90° apart.", "Up to 9 eV, the mean ε₂, smoothed, has a peak of 23 at 3.8 eV.", "Light of 589 nm lies above the direct gap, so the index there is the real part of a complex one, which we haven't tested and which can change fast with the wavelength. The mean index rises by 0.6555 from 656 to 486 nm, for an Abbe number of 4.8, which doesn't count, since the crystal absorbs at or near those wavelengths.", "Sunlight (AM1.5G) offers 33.1 mA/cm² above the band gap of 1.40 eV, of which a film 500 nm thick on a mirror, with no reflection at its front, absorbs 21.5 by direct transitions. With only the radiative loss of a perfect absorber with that gap, a film's efficiency would be 21.6%.", "Spin–orbit coupling, which is left out, narrows the least direct gap by 0.15 eV, and may move the onsets by as much."]}, "run_times": {"this_property": ["HSE06 single point with band energies (20 atoms, 36 k-points, bands at 4 k-points): 36 s on 32 vCPUs (AMD EPYC).", "r²SCAN+rVV10 single point with independent-particle optics, 2 runs (20 atoms, 72 k-points): 18 s (1 k-point for the optics, 30 empty bands) and 5.0 min (91 empty bands) on 16 vCPUs (AMD EPYC).", "Together these used 1.7 vCPU-hours."]}}